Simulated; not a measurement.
{"fragment": "C2H5", "formula": "C2H5", "covered_by": "PF3*, 3 in the cell, or 2.9 a nm²", "face": "Ru(0001)", "about": "Part of a network of reactions for the thermal atomic layer deposition of Ru on itself. The slab was cut from the crystal at rev-vdW-DF2's lattice (a = 2.711, c = 4.276 Å), and is 6.4 Å thick, with its lowest 50% of atoms held. In rev-vdW-DF2's tests of this slab with Cl, CO and an adatom, a finer k-mesh than the energies' moved an energy of adsorption by up to 0.01 eV (0.5%), a wider cell (where the site was the same) by 0.01 eV (0.6%), and more held layers by 0.07 eV (3.3%), where the percentages are of those energies' mean size.", "method": "Plane-wave PAW DFT in our DFT code. rev-vdW-DF2 made the structures and vibrations, from starts that learned potentials proposed, and r²SCAN+rVV10, optB88-vdW and RPBE are single points on those structures. optB88-vdW is close kin to rev-vdW-DF2, so their agreement shows little. RPBE has no dispersion, so it binds large fragments too weakly, to the slab and to each other. A star marks what is adsorbed. Energies are electronic, with no zero-point energy unless they say so. PET-MAD ran with D3 dispersion. The slab is Ru64, with its lowest 32 atoms held, in a cell of 1.02 nm² by 22.5 Å, with a dipole correction. Its k-mesh is 2×2 shifted for structures and 3×3 shifted for energies, which are extrapolated from a Gaussian smearing of 0.2 eV. Each energy had a search for lower electronic states. rev-vdW-DF2's also tested for a magnet, and the other methods have spin only where it found one. In a bond or a structure the slab's atoms are marked (s) and the layer's (l), and z is from the slab's highest atom under the layer alone. Atoms count as bonded within 1.22 times the sum of their covalent radii plus 0.1 Å, and hollows of different stacking aren't told apart. Wavenumbers are with the slab held still, so by the reduced mass the stretch of a bond to one of its atoms is too low, by up to about half where that atom is much the lighter. The layer is held still too, so the stretch of a heavy atom's bond to one of its light atoms can be several times too low. The layer's copies are spectators, and whatever the equation names is added to them. Every structure has that same count, which stay whole on the slab but are arranged anew, and its energy is taken against the layer alone, as its own search arranged it, which needn't be the lowest way. What is added can squeeze the spectators into the rest of a small cell, which can cost more than on a wide face at this coverage. Only a metal atom that is added, bare or in a complex, may bond to spectators, and not if one of its ligands is their like. Any other bond to one counts as another species, and so as another step. Whether such a layer would form, or last at a process's temperature, isn't tested here.", "the_layer_alone_in_rev-vdW-DF2": {"copies_by_their_bonds": {"P to 1 Ru": 3}}, "known_errors": ["Against 9 binding energies of H, O and small molecules on Ru, Rh and Ir, derived from measurements, the mean absolute error was 0.33 eV (29% of the mean size) in rev-vdW-DF2, 0.49 (43%) in r²SCAN+rVV10, 0.33 (29%) in optB88-vdW and 0.29 (25%) in RPBE. In rev-vdW-DF2, all of them were too strong. RPBE's error is mostly that of NH₃ and two alkanes, which it binds too weakly or not at all. In rev-vdW-DF2, 7 differences between them of over 0.2 eV (0.61 on average) were 25% off, and 100% had the right sign. So rev-vdW-DF2 missed our pass mark (0.2 eV and 25%, with differences under 50% off and 85% right in sign). Trends between faces are barely tested. No measured case had a halogen, a precursor or a large ligand, or was on Mo or a compound.", "That check is of clean faces. Among spectators only two values were checked, water's binding among O on Ru and CO's barrier to burning among O on Rh (with 0.44 of a layer, against the measured 0.5), and the mean absolute error was 0.18 eV (20% of the mean size) in rev-vdW-DF2, 0.33 (37%) in r²SCAN+rVV10, 0.18 (21%) in optB88-vdW and 0.27 (30%) in RPBE. These are too few for a pass.", "A lower arrangement may exist. A fragment that is no step's reactant has seldom had such a start.", "Of 161 random states and tops on covered faces, a search twice as long from another seed found one lower by over 0.1 eV for 29 (18%), by 1.12 eV at most, and only a higher one for 25. It found one for 1 of the 2 that had none.", "In 14 random cases with no spin in the narrower cells, VASP's r²SCAN+rVV10 gave the saddles' heights over their two ends within 0.008 eV of this program's on average (1.0% of their mean size), and 0.04 eV at worst."], "search": "The learned potential PET-MAD relaxed 72 starts, and then 32 changes to the lowest. Some were set aside, as a spectator broke up (4 starts); it broke up (1 start). Another learned potential relaxed the lowest again. DFT relaxed 5 of the proposed structures.", "reaction": "2 CH4(g) → C2H5* + 1.5 H2(g)", "its_energy_eV": {"covered": {"rev-vdW-DF2": 0.69, "r²SCAN+rVV10": 0.69, "optB88-vdW": 0.74, "RPBE": 1.73, "range": "1.04 eV, 108% of their mean size (0.05 eV without RPBE)", "signs": "agree"}, "clean": {"rev-vdW-DF2": 0.74, "r²SCAN+rVV10": 0.72, "optB88-vdW": 0.82, "RPBE": 1.64}}, "rise_from_the_clean_face_eV": {"rev-vdW-DF2": -0.05, "r²SCAN+rVV10": -0.03, "optB88-vdW": -0.09, "RPBE": 0.09, "range": "0.18 eV, of values near zero (0.06 eV without RPBE)", "signs": "differ, but only by RPBE's"}, "in_rev-vdW-DF2": {"bonded": "C to 3 Ru; H to 1 Ru (×2)", "bonded_on_the_clean_face": "C to 3 Ru; H to 1 Ru (×2)", "bonds_to_the_slab_Å": {"C1–Ru(s)": [2.17, 2.39, 2.4], "H2–Ru(s)": [1.98], "H3–Ru(s)": [1.98]}, "own_bonds_Å": {"C1–H2": 1.16, "C1–H3": 1.16, "C1–C4": 1.54, "C4–H5": 1.1, "C4–H6": 1.1, "C4–H7": 1.1}, "bader_charge_e": -0.2, "bader_charges_e": {"C1": -0.3, "H2": -0.02, "H3": -0.01, "C4": 0.04, "H5": 0.03, "H6": 0.02, "H7": 0.03}, "work_function_eV": {"the_layer_alone": 5.68, "with_it": 5.33}, "wavenumbers_cm-1": "99 131 194 196 309 349 594 936 956 968 1166 1292 1318 1348 1423 1426 2369 2391 2926 3000 3036", "to_the_nearest_spectators_Å": ["H3–F(l) 2.47", "H7–F(l) 2.56", "H2–P(l) 3.20"], "structure_Å": "C1 0.00 0.00 1.64; H2 -0.93 0.67 1.81; H3 0.86 0.76 1.80; C4 0.04 -0.91 2.89; H5 0.95 -1.53 2.89; H6 0.04 -0.30 3.81; H7 -0.83 -1.57 2.91; Ru(s) 1.34 0.93 -0.11; Ru(s) 0.02 -1.35 -0.06; Ru(s) -1.36 0.90 -0.11; F(l) 2.95 0.42 3.07; F(l) -3.10 -2.74 3.00; P(l) -2.67 3.32 2.19"}, "run_times": ["a search for a fragment's layers with the learned potential PET-MAD (96 atoms): 1,696 s on 16 vCPUs (AMD EPYC).", "anneals by molecular dynamics, and relaxations with a learned potential, and not DFT (76 atoms): 89 s on one shared H100.", "relaxations with a learned potential, and not DFT, 2 runs (76 to 83 atoms): 2 s each on one shared H100.", "rev-vdW-DF2 relaxation of a slab in our DFT code, 9 runs (76 to 83 atoms): 71 to 826 s each on 16 vCPUs (AMD EPYC, Intel Xeon).", "rev-vdW-DF2 single point on a slab in our DFT code, with a search for lower electronic states, 4 runs (76 to 83 atoms): 54 to 880 s each on 16 vCPUs (AMD EPYC, Intel Xeon).", "a search for a fragment's poses with the learned potential PET-MAD (71 atoms): 97 s on 16 vCPUs (AMD EPYC).", "a search for a fragment's poses among spectators with the learned potential PET-MAD (83 atoms): 450 s on 16 vCPUs (Intel Xeon).", "r²SCAN+rVV10 single point on a slab in our DFT code, with a search for lower electronic states, 2 runs (76 to 83 atoms): 126 to 492 s each on 16 vCPUs (AMD EPYC, Intel Xeon).", "optB88-vdW single point on a slab in our DFT code, with a search for lower electronic states, 2 runs (76 to 83 atoms): 47 to 52 s each on 16 vCPUs (AMD EPYC).", "RPBE single point on a slab in our DFT code, with a search for lower electronic states, 2 runs (76 to 83 atoms): 32 to 141 s each on 16 vCPUs (AMD EPYC, Intel Xeon).", "rev-vdW-DF2 force constants of an adsorbate by finite differences in our DFT code, 2 runs (83 atoms): 334 to 356 s each on 16 vCPUs (AMD EPYC)."]}